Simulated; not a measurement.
{"formula": "SrRuO3", "space_group": "P6_3mc", "property": "dielectric response", "method": {"name": "PBEsol+U (U = 3.5 eV on Ru) perturbation theory, at 0 K, in its magnetic order", "program": "dft", "known_error": "In our tests of PBEsol on magnetic insulators, nearly all with a U, the electronic permittivity was typically 17% above the measured one (17 crystals, whose mean errors ran from 5 to 40%), and the static one typically 15% off, mostly too high, and at worst by about 43% (19, many measured at room temperature), but no tested crystal had a moment on a 4d or 5d metal."}, "notes": ["The indices and the reflectance, at normal incidence, hold well below the gap and above the vibrations, and the polarisability is by Clausius and Mossotti's relation. A single permittivity is a mean over directions, and the single index and the reflectance follow from the mean electronic permittivity. The principal indices are listed lowest first, and the birefringence is their spread.", "Tensors have x along a and y in the plane of a and b.", "The listed frequencies are harmonic, at Γ and transverse, with each degenerate set given once, and a negative one is imaginary. Stability away from Γ wasn't calculated.", "The remaining notes are on the crystal's structure and ground state.", "r²SCAN can choose the wrong magnetic order, or give one to a crystal that really has none."], "caution": "Some of these results are doubtful; see the notes after them.", "values": {"static_permittivity": null, "electronic_permittivity": 7.62, "ionic_permittivity": null, "refractive_index": 2.76, "principal_refractive_indices": [2.104, 2.147, 3.717], "birefringence": 1.613, "reflectance_below_the_gap": 0.219, "electronic_polarisability_Å3_per_formula_unit": 11.2, "static_permittivity_tensor": null, "electronic_permittivity_tensor": [[4.62, 0, -0.28], [0, 4.43, 0], [-0.28, 0, 13.8]], "born_charges_e": [{"site": "Sr1", "mean": 2.81, "tensor": [[2.85, 0, 0.09], [0, 3.06, 0], [-0.07, 0, 2.52]]}, {"site": "Sr2", "mean": 2.78, "tensor": [[3.11, 0, 0.12], [0, 2.89, 0], [0.27, 0, 2.35]]}, {"site": "Ru1", "mean": 3.17, "tensor": [[1.43, 0, 0.12], [0, 2.24, 0], [-0.06, 0, 5.86]]}, {"site": "Ru2", "mean": 3.05, "tensor": [[2.12, 0, 0.11], [0, 1.4, 0], [-0.02, 0, 5.61]]}, {"site": "O1", "mean": -1.99, "tensor": [[-2.16, 0, 0.01], [0, -1.01, 0], [-0.72, 0, -2.8]]}, {"site": "O2", "mean": -1.87, "tensor": [[-2.08, 0, -0.53], [0, -0.97, 0], [-0.24, 0, -2.56]]}, {"site": "O3", "mean": -1.9, "tensor": [[-1.33, -0.49, 0.13], [-0.47, -1.84, 0], [0.29, 0.02, -2.52]]}, {"site": "O4", "mean": -2.08, "tensor": [[-1.3, 0.54, -0.09], [0.52, -1.97, 0.34], [0.13, 0.62, -2.96]]}], "infrared_active_frequencies_cm-1": [-116, 58, 102, 104, 109, 119, 126, 131, 176, 197, 226, 245, 284, 358, 361, 368, 416, 421, 436, 463, 491, 519, 544, 615, 630, 637, 684], "permittivity_that_each_adds": null, "other_optical_frequencies_cm-1": [], "highest_polar_longitudinal_frequency_cm-1": 695}, "structure": {"cell": {"a": 5.564, "c": 5.112}, "sites": [["Sr", "2b", "1/3", "2/3", 0], ["Ru", "2a", 0, 0, 0.1319], ["O", "6c", 0.1584, 0.8416, 0.3783]], "relaxed_in": "r²SCAN", "starting_structure": "a calculated one from the Alexandria database"}, "ground_state": {"method": "r²SCAN", "program": "dft", "energy_above_hull_meV_per_atom": 95, "magnetic_order": "antiferromagnetic"}, "notes_on_the_results": {"notes": ["Those differ slightly, which adds to the error of any difference between the runs, and can by itself fail a check.", "In r²SCAN the gap is under 0.3 eV, so the crystal was relaxed again in PBEsol+U, with a U of 3.5 eV on Ru. These results are for that crystal, and the structure that is given is the one from which it began. The new cell is 0.1% smaller, with the space group Cm, and its gap on the k-mesh is 0.48 eV. Any axes, sites and symmetries in these results are that group's.", "The least direct gap is only 0.80 eV in PBEsol+U, whose gaps are usually too narrow, so the electronic permittivity and the figures that grow with it may be too large. In our tests r²SCAN's ε∞ was 7% above measurement in GaAs, but 29% in Cu₂O, whose band edge has d states.", "The static permittivity is too unsure to count as a result. A vibration at Γ is imaginary, at 116i cm⁻¹, so in PBEsol+U the crystal would distort, unless zero-point motion or heat holds it. The ions' response holds only at a minimum. Moving the atoms along the vibration at 116i cm⁻¹ would lower the space group to P1. From the electrons and the real vibrations alone, the static permittivity would be 15.4 along b, and from 14.3 to 24.1 in the plane of a and c, with a mean of 17.9.", "The lowest optical vibration's kinetic energy is 100% O, and the highest one's 97% O.", "In PBEsol+U the crystal relaxed again into space group Cm. So the given structure's own values may differ.", "With so narrow a gap the electronic permittivity can be far off.", "The remaining notes are on the crystal's structure and ground state.", "The crystal lies 95 meV per atom above another structure of this formula, one from the Materials Project in space group Pnma.", "The pattern of the opposed spins is in doubt, since the order that was lowest in rougher runs seems to lack a change of structure by which the ground state gained.", "In its magnetic order, a distortion shifts atoms by up to 0.07 Å, which is averaged out in the structure that is given.", "Without a U, the gap in r²SCAN of a compound with moments on an open d shell can be several times too narrow.", "The ground state leaves out spin–orbit coupling, which is strong on Ru, and can change or remove the moments, and with them the order and any gap."]}, "run_times": {"this_property": ["PBEsol+U single point, 2 runs (20 atoms, 48 k-points, spin-polarised): 59 to 88 s each on 4 vCPUs (Intel Xeon).", "PBEsol+U search for the lowest filling of the orbitals, 3 runs (20 atoms, spin-polarised, light settings): from 15 s (15 k-points) to 2.3 min (9 k-points) on 4 vCPUs (Intel Xeon), summing to 4.1 min.", "PBEsol+U single point, 15 runs (20 atoms, spin-polarised): from 14 s (24 k-points, light settings) to 1.8 min (48 k-points) on 4 vCPUs (Intel Xeon), summing to 8.5 min.", "PBEsol+U single point, 2 runs (20 atoms, spin-polarised): 29 s (147 k-points) and 40 s (192 k-points) on 16 vCPUs (Intel Xeon).", "PBEsol+U relaxation, 2 runs (20 atoms, 81 k-points, spin-polarised): 61 s (7 steps) and 1.9 min (13 steps) on 16 vCPUs (Intel Xeon).", "PBEsol+U single point with band energies, 3 runs (20 atoms, 147 k-points, spin-polarised): from 13 s (bands at 29 k-points) to 1.9 min (bands at 145 k-points) on 16 vCPUs, summing to 2.8 min.", "PBEsol+U DFPT Γ-point phonons, permittivity and Born charges with their ground state (20 atoms, 96 k-points, further k-points of its own for the field's response, spin-polarised): 2.8 min on 16 vCPUs (AMD EPYC).", "Together these used 3.6 vCPU-hours."]}}